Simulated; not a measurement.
{"material": "amorphous Al₀.₅Sc₀.₅O₁.₂₉N₀.₁₄ on GaN", "family": "amorphous insulators on GaN and silicon carbide", "design": {"channel": "GaN", "host": "Sc", "guest": "Al", "share": 0.5, "nitrogen": 0.1}, "what": "one periodic stack of amorphous Al₀.₅Sc₀.₅O₁.₂₉N₀.₁₄ and GaN(0001), with two interfaces", "formula": "Al25Ga120Sc25H18N128O72", "method": "Quenched from the melt with the learned potential PET-MAD, and partly relaxed in r²SCAN with the channel's inner planes held. The barriers use this stack's line-up, HSE06 edges for the channel, and dielectric-dependent PBE0 edges for the vibrating glass. The channel is two mirrored halves, whose backs are capped with hydrogen and face each other across a gap.", "check_against_measurements": {"summary": "Barriers for holes were compared with 18 photoemission values from three groups, mostly of simple oxides on GaN. A change of insulator within one group's values was 0.63 eV off, against 1.03 eV for predicting no change, but among the metal oxides alone it was hardly better than predicting no change. Barriers for electrons failed the same check (1.6 eV off, no better than no change), and oxynitrides, the interface's own dipole and the other properties are unchecked.", "properties": {"barrier for holes": {"bar": "missed, with an error in a change of 0.63 eV, where 0.5 was allowed and predicting no change gives 1.03", "least_change_taken_as_resolved": "0.65 eV"}}, "failed": {"barrier for electrons": "an error in a change of 1.63 eV, against a bar of 0.50 and 1.60 for predicting no change"}}, "known_limit": "Against 12 measured cases on GaN and SiC, ten of this method's conduction edges were within about 0.8 eV, as often high as low. MgO's was about 3 eV too low, and that of an oxide of Al and Ti 1.5 eV too high. So a change in the barrier for electrons between insulators was no better than predicting none.", "caveats": ["By our own rule, a cell is partly crystallised if its cations' strongest Bragg peak is over half a perfect crystal's. Glassy ones have 0.15 to 0.4 of it, and some lie between.", "The hybrid's gaps of these glasses can miss those of real films by about 2 eV either way. Silica's is 9.9 eV against a measured 8.9 (Afanas'ev and Stesmans, 2000), and MgO's barriers on GaN are 2.3 eV for holes and 0.1 for electrons, against a measured 1.2 and 2.8 (Supardan and colleagues, 2019)."], "against_photoemission": "This very pair wasn't compared. In the check's Al₂O₃ on GaN, the insulator's conduction edge over the channel's valence edge is 0.13 eV above the median of 3 series of measurements (whose values span 0.8 eV), and the barrier for holes is within 0.1 eV of the median of 2 series of measurements (whose values span 0.8 eV). In the check's Al₀.₆₄Ti₀.₃₆O₁.₆₈ on GaN, the insulator's conduction edge over the channel's valence edge is 1.55 eV above one group's measured value, and the barrier for holes is 0.66 eV above one group's measured value. Nitrogen moves the valence edge, and this design may miss by another amount.", "quench_ps": 13.8, "partly_crystallised": false, "strongest_bragg_peak_of_the_cations": 0.249, "barriers_ev": {"electrons": 2.105, "holes": 0.492}, "r2scan_gap_at_one_k_point_ev": 1.797, "largest_force_left_ev_angstrom": 0.061, "structure_from_learned_potential": {"lattice_angstrom": [[9.567, 5.524, 0.0], [-9.567, 5.524, 0.0], [0.0, 0.0, 46.053]], "sites_fractional": [["Ga", 0.0034, 0.5004, 0.6097], ["Ga", 0.1672, 0.8349, 0.6068], ["Ga", 0.0059, 0.0032, 0.6112], ["Ga", 0.1737, 0.3374, 0.607], ["Ga", 0.3361, 0.6635, 0.6083], ["Ga", 0.3415, 0.1691, 0.6067], ["Ga", 0.5065, 0.5014, 0.6099], ["Ga", 0.6712, 0.8378, 0.6092], ["Ga", 0.4998, 0.9971, 0.6095], ["Ga", 0.6745, 0.3381, 0.6088], ["Ga", 0.8397, 0.6735, 0.61], ["Ga", 0.8399, 0.1687, 0.6085], ["N", 0.1698, 0.6664, 0.596], ["N", 0.3381, 1.0, 0.594], ["N", 0.1721, 0.1684, 0.5958], ["N", 0.3405, 0.5018, 0.594], ["N", 0.502, 0.8335, 0.5954], ["N", 0.5076, 0.3367, 0.5942], ["N", 0.6715, 0.6705, 0.596], ["N", 0.8384, 0.0016, 0.5955], ["N", 0.6687, 0.1656, 0.597], ["N", 0.8404, 0.506, 0.5956], ["N", 0.0017, 0.8374, 0.5945], ["N", 0.0048, 0.3363, 0.5944], ["Ga", 0.1669, 0.666, 0.5529], ["Ga", 0.3343, 1.0, 0.5521], ["Ga", 0.1666, 0.1661, 0.5529], ["Ga", 0.3348, 0.5004, 0.5523], ["Ga", 0.5004, 0.8335, 0.5528], ["Ga", 0.5012, 0.3345, 0.5524], ["Ga", 0.6673, 0.667, 0.5533], ["Ga", 0.8342, 0.9998, 0.5531], ["Ga", 0.6666, 0.1664, 0.5533], ["Ga", 0.8345, 0.5013, 0.5531], ["Ga", 0.9993, 0.8339, 0.5527], ["Ga", 0.0005, 0.334, 0.5524], ["N", 0.0, 0.5, 0.539], ["N", 0.1667, 0.8333, 0.539], ["N", 0.0, 0.0, 0.539], ["N", 0.1667, 0.3333, 0.539], ["N", 0.3333, 0.6667, 0.539], ["N", 0.3333, 0.1667, 0.539], ["N", 0.5, 0.5, 0.539], ["N", 0.6667, 0.8333, 0.539], ["N", 0.5, 0.0, 0.539], ["N", 0.6667, 0.3333, 0.539], ["N", 0.8333, 0.6667, 0.539], ["N", 0.8333, 0.1667, 0.539], ["Ga", 0.0, 0.5, 0.4965], ["Ga", 0.1667, 0.8333, 0.4965], ["Ga", 0.0, 0.0, 0.4965], ["Ga", 0.1667, 0.3333, 0.4965], ["Ga", 0.3333, 0.6667, 0.4965], ["Ga", 0.3333, 0.1667, 0.4965], ["Ga", 0.5, 0.5, 0.4965], ["Ga", 0.6667, 0.8333, 0.4965], ["Ga", 0.5, 0.0, 0.4965], ["Ga", 0.6667, 0.3333, 0.4965], ["Ga", 0.8333, 0.6667, 0.4965], ["Ga", 0.8333, 0.1667, 0.4965], ["N", 0.1667, 0.6667, 0.4826], ["N", 0.3333, 1.0, 0.4826], ["N", 0.1667, 0.1667, 0.4826], ["N", 0.3333, 0.5, 0.4826], ["N", 0.5, 0.8333, 0.4826], ["N", 0.5, 0.3333, 0.4826], ["N", 0.6667, 0.6667, 0.4826], ["N", 0.8333, 1.0, 0.4826], ["N", 0.6667, 0.1667, 0.4826], ["N", 0.8333, 0.5, 0.4826], ["N", 0.0, 0.8333, 0.4826], ["N", 1.0, 0.3333, 0.4826], ["Ga", 0.1667, 0.6667, 0.4401], ["Ga", 0.3333, 1.0, 0.4401], ["Ga", 0.1667, 0.1667, 0.4401], ["Ga", 0.3333, 0.5, 0.4401], ["Ga", 0.5, 0.8333, 0.4401], ["Ga", 0.5, 0.3333, 0.4401], ["Ga", 0.6667, 0.6667, 0.4401], ["Ga", 0.8333, 1.0, 0.4401], ["Ga", 0.6667, 0.1667, 0.4401], ["Ga", 0.8333, 0.5, 0.4401], ["Ga", 0.0, 0.8333, 0.4401], ["Ga", 1.0, 0.3333, 0.4401], ["N", 0.0, 0.5, 0.4262], ["N", 0.1667, 0.8333, 0.4262], ["N", 0.0, 0.0, 0.4262], ["N", 0.1667, 0.3333, 0.4262], ["N", 0.3333, 0.6667, 0.4262], ["N", 0.3333, 0.1667, 0.4262], ["N", 0.5, 0.5, 0.4262], ["N", 0.6667, 0.8333, 0.4262], ["N", 0.5, 0.0, 0.4262], ["N", 0.6667, 0.3333, 0.4262], ["N", 0.8333, 0.6667, 0.4262], ["N", 0.8333, 0.1667, 0.4262], ["Ga", 0.0, 0.5, 0.3837], ["Ga", 0.1667, 0.8333, 0.3837], ["Ga", 0.0, 0.0, 0.3837], ["Ga", 0.1667, 0.3333, 0.3837], ["Ga", 0.3333, 0.6667, 0.3837], ["Ga", 0.3333, 0.1667, 0.3837], ["Ga", 0.5, 0.5, 0.3837], ["Ga", 0.6667, 0.8333, 0.3837], ["Ga", 0.5, 0.0, 0.3837], ["Ga", 0.6667, 0.3333, 0.3837], ["Ga", 0.8333, 0.6667, 0.3837], ["Ga", 0.8333, 0.1667, 0.3837], ["N", 0.1667, 0.6667, 0.3698], ["N", 0.3333, 1.0, 0.3698], ["N", 0.1667, 0.1667, 0.3698], ["N", 0.3333, 0.5, 0.3698], ["N", 0.5, 0.8333, 0.3698], ["N", 0.5, 0.3333, 0.3698], ["N", 0.6667, 0.6667, 0.3698], ["N", 0.8333, 1.0, 0.3698], ["N", 0.6667, 0.1667, 0.3698], ["N", 0.8333, 0.5, 0.3698], ["N", 0.0, 0.8333, 0.3698], ["N", 1.0, 0.3333, 0.3698], ["H", 0.3333, 1.0, 0.3476], ["H", 0.1667, 0.1667, 0.3476], ["H", 0.3333, 0.5, 0.3476], ["H", 0.5, 0.8333, 0.3476], ["H", 0.6667, 0.6667, 0.3476], ["H", 0.6667, 0.1667, 0.3476], ["H", 0.8333, 0.5, 0.3476], ["H", 0.0, 0.8333, 0.3476], ["H", 1.0, 0.3333, 0.3476], ["Ga", 0.998, 0.4963, 0.999], ["Ga", 0.1659, 0.8312, 0.0008], ["Ga", 0.9971, 0.9998, 0.9999], ["Ga", 0.1633, 0.3315, 0.0001], ["Ga", 0.3266, 0.6658, 0.9994], ["Ga", 0.3323, 0.1665, 0.0005], ["Ga", 0.4975, 0.4995, 0.999], ["Ga", 0.6622, 0.8284, 0.9983], ["Ga", 0.4976, 0.9995, 0.0009], ["Ga", 0.6661, 0.3353, 0.9976], ["Ga", 0.8322, 0.6645, 0.008], ["Ga", 0.8302, 0.1621, 0.9997], ["N", 0.1617, 0.6637, 0.0149], ["N", 0.3305, 0.9998, 0.0146], ["N", 0.1644, 0.1651, 0.0139], ["N", 0.3318, 0.4994, 0.0133], ["N", 0.4976, 0.8303, 0.0131], ["N", 0.4991, 0.3346, 0.0133], ["N", 0.6635, 0.6638, 0.014], ["N", 0.8278, 0.9945, 0.0137], ["N", 0.6667, 0.1688, 0.0135], ["N", 0.8318, 0.4977, 0.0147], ["N", 0.9987, 0.8338, 0.014], ["N", 0.9963, 0.3286, 0.0141], ["Ga", 0.1661, 0.6659, 0.0565], ["Ga", 0.3334, 0.0004, 0.0566], ["Ga", 0.1668, 0.167, 0.0563], ["Ga", 0.333, 0.5, 0.0559], ["Ga", 0.4996, 0.8328, 0.0559], ["Ga", 0.5004, 0.3337, 0.0558], ["Ga", 0.6642, 0.6664, 0.0571], ["Ga", 0.8324, 0.9995, 0.056], ["Ga", 0.6671, 0.1674, 0.0559], ["Ga", 0.8333, 0.4973, 0.0571], ["Ga", 0.0019, 0.8354, 0.0572], ["Ga", 0.9996, 0.3325, 0.0562], ["N", 0.0, 0.5, 0.0703], ["N", 0.1667, 0.8333, 0.0703], ["N", 0.0, 0.0, 0.0703], ["N", 0.1667, 0.3333, 0.0703], ["N", 0.3333, 0.6667, 0.0703], ["N", 0.3333, 0.1667, 0.0703], ["N", 0.5, 0.5, 0.0703], ["N", 0.6667, 0.8333, 0.0703], ["N", 0.5, 0.0, 0.0703], ["N", 0.6667, 0.3333, 0.0703], ["N", 0.8333, 0.6667, 0.0703], ["N", 0.8333, 0.1667, 0.0703], ["Ga", 0.0, 0.5, 0.1128], ["Ga", 0.1667, 0.8333, 0.1128], ["Ga", 0.0, 0.0, 0.1128], ["Ga", 0.1667, 0.3333, 0.1128], ["Ga", 0.3333, 0.6667, 0.1128], ["Ga", 0.3333, 0.1667, 0.1128], ["Ga", 0.5, 0.5, 0.1128], ["Ga", 0.6667, 0.8333, 0.1128], ["Ga", 0.5, 0.0, 0.1128], ["Ga", 0.6667, 0.3333, 0.1128], ["Ga", 0.8333, 0.6667, 0.1128], ["Ga", 0.8333, 0.1667, 0.1128], ["N", 0.1667, 0.6667, 0.1267], ["N", 0.3333, 1.0, 0.1267], ["N", 0.1667, 0.1667, 0.1267], ["N", 0.3333, 0.5, 0.1267], ["N", 0.5, 0.8333, 0.1267], ["N", 0.5, 0.3333, 0.1267], ["N", 0.6667, 0.6667, 0.1267], ["N", 0.8333, 1.0, 0.1267], ["N", 0.6667, 0.1667, 0.1267], ["N", 0.8333, 0.5, 0.1267], ["N", 0.0, 0.8333, 0.1267], ["N", 1.0, 0.3333, 0.1267], ["Ga", 0.1667, 0.6667, 0.1692], ["Ga", 0.3333, 1.0, 0.1692], ["Ga", 0.1667, 0.1667, 0.1692], ["Ga", 0.3333, 0.5, 0.1692], ["Ga", 0.5, 0.8333, 0.1692], ["Ga", 0.5, 0.3333, 0.1692], ["Ga", 0.6667, 0.6667, 0.1692], ["Ga", 0.8333, 1.0, 0.1692], ["Ga", 0.6667, 0.1667, 0.1692], ["Ga", 0.8333, 0.5, 0.1692], ["Ga", 0.0, 0.8333, 0.1692], ["Ga", 1.0, 0.3333, 0.1692], ["N", 0.0, 0.5, 0.1831], ["N", 0.1667, 0.8333, 0.1831], ["N", 0.0, 0.0, 0.1831], ["N", 0.1667, 0.3333, 0.1831], ["N", 0.3333, 0.6667, 0.1831], ["N", 0.3333, 0.1667, 0.1831], ["N", 0.5, 0.5, 0.1831], ["N", 0.6667, 0.8333, 0.1831], ["N", 0.5, 0.0, 0.1831], ["N", 0.6667, 0.3333, 0.1831], ["N", 0.8333, 0.6667, 0.1831], ["N", 0.8333, 0.1667, 0.1831], ["Ga", 0.0, 0.5, 0.2256], ["Ga", 0.1667, 0.8333, 0.2256], ["Ga", 0.0, 0.0, 0.2256], ["Ga", 0.1667, 0.3333, 0.2256], ["Ga", 0.3333, 0.6667, 0.2256], ["Ga", 0.3333, 0.1667, 0.2256], ["Ga", 0.5, 0.5, 0.2256], ["Ga", 0.6667, 0.8333, 0.2256], ["Ga", 0.5, 0.0, 0.2256], ["Ga", 0.6667, 0.3333, 0.2256], ["Ga", 0.8333, 0.6667, 0.2256], ["Ga", 0.8333, 0.1667, 0.2256], ["N", 0.1667, 0.6667, 0.2395], ["N", 0.3333, 1.0, 0.2395], ["N", 0.1667, 0.1667, 0.2395], ["N", 0.3333, 0.5, 0.2395], ["N", 0.5, 0.8333, 0.2395], ["N", 0.5, 0.3333, 0.2395], ["N", 0.6667, 0.6667, 0.2395], ["N", 0.8333, 1.0, 0.2395], ["N", 0.6667, 0.1667, 0.2395], ["N", 0.8333, 0.5, 0.2395], ["N", 0.0, 0.8333, 0.2395], ["N", 1.0, 0.3333, 0.2395], ["H", 0.3333, 1.0, 0.2616], ["H", 0.1667, 0.1667, 0.2616], ["H", 0.3333, 0.5, 0.2616], ["H", 0.5, 0.8333, 0.2616], ["H", 0.6667, 0.6667, 0.2616], ["H", 0.6667, 0.1667, 0.2616], ["H", 0.8333, 0.5, 0.2616], ["H", 0.0, 0.8333, 0.2616], ["H", 1.0, 0.3333, 0.2616], ["Al", 0.8711, 0.7061, 0.8942], ["O", 0.4806, 0.9967, 0.7232], ["Sc", 0.3193, 0.5102, 0.9363], ["O", 0.6227, 0.0079, 0.9059], ["Al", 0.5306, 0.4991, 0.7816], ["O", 0.5344, 0.9359, 0.8533], ["O", 0.6748, 0.8068, 0.9588], ["N", 0.86, 0.8754, 0.6982], ["O", 0.7694, 0.367, 0.8052], ["O", 0.4601, 0.5934, 0.759], ["O", 0.9915, 0.4766, 0.6505], ["Al", 0.2976, 0.3966, 0.8731], ["O", 0.7406, 0.0927, 0.707], ["Al", 0.1925, 0.1345, 0.7629], ["O", 0.0304, 0.804, 0.8724], ["O", 0.1711, 0.867, 0.6455], ["O", 0.7082, 0.5618, 0.6983], ["Sc", 0.2819, 0.6315, 0.8177], ["Sc", 0.164, 0.1591, 0.9354], ["O", 0.3542, 0.0328, 0.8593], ["O", 0.3058, 0.5583, 0.8586], ["Sc", 0.4239, 0.3382, 0.7273], ["N", 0.5967, 0.4207, 0.754], ["O", 0.1525, 0.0936, 0.8584], ["Sc", 0.1383, 0.6634, 0.9369], ["O", 0.6472, 0.339, 0.8625], ["Al", 0.3963, 0.9209, 0.827], ["O", 0.4941, 0.0132, 0.9616], ["O", 0.296, 0.6484, 0.9601], ["O", 0.2253, 0.2924, 0.7462], ["O", 0.0071, 0.0079, 0.651], ["O", 0.9489, 0.5197, 0.8521], ["O", 0.4316, 0.3825, 0.8573], ["N", 0.4983, 0.4843, 0.6507], ["O", 0.146, 0.4977, 0.9111], ["O", 0.6294, 0.6475, 0.8043], ["O", 0.1805, 0.0529, 0.7964], ["O", 0.0325, 0.2704, 0.6959], ["O", 0.4374, 0.8139, 0.7997], ["Al", 0.5178, 0.3337, 0.6616], ["O", 0.8789, 0.186, 0.6476], ["N", 0.7225, 0.9376, 0.7507], ["O", 0.0141, 0.6761, 0.7004], ["Sc", 0.3277, 0.9871, 0.9371], ["Sc", 0.6569, 0.1537, 0.9377], ["O", 0.8116, 0.3973, 0.709], ["O", 0.3046, 0.3463, 0.9104], ["O", 0.994, 0.1368, 0.911], ["O", 0.3414, 0.1362, 0.7461], ["Sc", 0.3276, 0.1682, 0.8273], ["O", 0.697, 0.2045, 0.7566], ["O", 0.3859, 0.1658, 0.6459], ["Al", 0.1872, 0.973, 0.8768], ["O", 0.658, 0.8503, 0.6498], ["O", 0.4392, 0.3325, 0.7997], ["O", 0.7941, 0.7861, 0.9145], ["O", 0.1923, 0.8257, 0.7475], ["Al", 0.3263, 0.9968, 0.6617], ["O", 0.1724, 0.8315, 0.9612], ["Sc", 0.596, 0.8, 0.7847], ["Sc", 0.888, 0.0544, 0.6782], ["O", 0.6813, 0.3625, 0.6487], ["Sc", 0.8511, 0.5177, 0.6746], ["Al", 0.4902, 0.8124, 0.6646], ["Al", 0.6026, 0.4674, 0.8715], ["Al", 0.8019, 0.1307, 0.7464], ["O", 0.9714, 0.5717, 0.7578], ["O", 0.728, 0.917, 0.8151], ["O", 0.8264, 0.3166, 0.9141], ["Al", 0.1028, 0.6547, 0.731], ["Sc", 0.5015, 0.3359, 0.9351], ["O", 0.4993, 0.2652, 0.6968], ["Sc", 0.0431, 0.8396, 0.7761], ["Sc", 0.1014, 0.481, 0.8687], ["O", 0.161, 0.3282, 0.9593], ["N", 0.6703, 0.3518, 0.957], ["O", 0.3478, 0.4619, 0.702], ["Sc", 0.0279, 0.8545, 0.6778], ["O", 0.3003, 0.8247, 0.9099], ["O", 0.1915, 0.0188, 0.9129], ["O", 0.9971, 0.0093, 0.9601], ["Al", 0.5955, 0.9262, 0.7213], ["Al", 0.1172, 0.3496, 0.7293], ["O", 0.9237, 0.6147, 0.9172], ["O", 0.4843, 0.6667, 0.9122], ["Sc", 0.9431, 0.4098, 0.7816], ["Al", 0.02, 0.3406, 0.6623], ["Al", 0.0199, 0.1236, 0.8725], ["O", 0.4995, 0.1687, 0.9133], ["O", 0.1826, 0.3736, 0.6471], ["Al", 0.0386, 0.7054, 0.8415], ["O", 0.4587, 0.9511, 0.6515], ["N", 0.2192, 0.7604, 0.8334], ["Al", 0.6238, 0.6612, 0.931], ["O", 0.1947, 0.5506, 0.7293], ["N", 0.9866, 0.4826, 0.959], ["Sc", 0.4632, 0.82, 0.8945], ["O", 0.7622, 0.1889, 0.8498], ["O", 0.3323, 0.1736, 0.9597], ["N", 0.5042, 0.7607, 0.702], ["O", 0.8232, 0.1414, 0.9586], ["Al", 0.3856, 0.6079, 0.7251], ["O", 0.1016, 0.4735, 0.8064], ["O", 0.8554, 0.9876, 0.8615], ["O", 0.7503, 0.6367, 0.8628], ["Sc", 0.834, 0.9691, 0.9353], ["Al", 0.7249, 0.0147, 0.8454], ["Sc", 0.7891, 0.5516, 0.7366], ["Al", 0.8356, 0.4559, 0.9367], ["Sc", 0.6434, 0.2183, 0.7145], ["O", 0.6176, 0.5067, 0.9095], ["Al", 0.7923, 0.361, 0.8428], ["O", 0.11, 0.3054, 0.8641], ["O", 0.9528, 0.7574, 0.815], ["Sc", 0.9884, 0.3202, 0.9355], ["Sc", 0.6963, 0.7049, 0.6768], ["Sc", 0.5797, 0.2581, 0.7842], ["Sc", 0.7924, 0.7787, 0.8307], ["Al", 0.3473, 0.4909, 0.6638], ["O", 0.4996, 0.5152, 0.9578], ["O", 0.2415, 0.9735, 0.6949], ["O", 0.0316, 0.9962, 0.7505], ["O", 0.849, 0.7413, 0.7557], ["Al", 0.3161, 0.9806, 0.7292], ["O", 0.4576, 0.0896, 0.8094], ["O", 0.9683, 0.2738, 0.7534], ["O", 0.3599, 0.6526, 0.649], ["Al", 0.8568, 0.8871, 0.7378], ["O", 0.8554, 0.6929, 0.6507], ["Sc", 0.5637, 0.1298, 0.8753]]}, "structure_after_r2scan": {"lattice_angstrom": [[9.567, 5.524, 0.0], [-9.567, 5.524, 0.0], [0.0, 0.0, 46.053]], "sites_fractional": [["Ga", 0.0017, 0.4993, 0.6102], ["Ga", 0.1655, 0.8343, 0.6072], ["Ga", 0.0038, 0.002, 0.6115], ["Ga", 0.1716, 0.3367, 0.6073], ["Ga", 0.3347, 0.6629, 0.6084], ["Ga", 0.3398, 0.1681, 0.607], ["Ga", 0.5042, 0.4999, 0.61], ["Ga", 0.6695, 0.8375, 0.6094], ["Ga", 0.4978, 0.9966, 0.6098], ["Ga", 0.6725, 0.337, 0.6093], ["Ga", 0.8381, 0.6725, 0.6102], ["Ga", 0.8382, 0.1678, 0.6086], ["N", 0.1683, 0.6659, 0.5962], ["N", 0.3365, 0.9993, 0.5941], ["N", 0.1705, 0.1679, 0.596], ["N", 0.3385, 0.501, 0.5941], ["N", 0.5007, 0.8333, 0.5955], ["N", 0.5061, 0.3355, 0.5943], ["N", 0.67, 0.6701, 0.5963], ["N", 0.8369, 0.0008, 0.5955], ["N", 0.6671, 0.1649, 0.597], ["N", 0.8387, 0.5049, 0.5959], ["N", 0.0003, 0.8366, 0.5947], ["N", 0.0033, 0.3357, 0.5945], ["Ga", 0.1666, 0.666, 0.5532], ["Ga", 0.3342, 0.9999, 0.5523], ["Ga", 0.1664, 0.1661, 0.5531], ["Ga", 0.3345, 0.5002, 0.5524], ["Ga", 0.5003, 0.8336, 0.553], ["Ga", 0.5011, 0.3344, 0.5526], ["Ga", 0.6672, 0.6671, 0.5536], ["Ga", 0.8341, 0.9998, 0.5532], ["Ga", 0.6663, 0.1663, 0.5535], ["Ga", 0.8344, 0.5013, 0.5533], ["Ga", 0.9992, 0.8339, 0.5529], ["Ga", 0.0004, 0.3341, 0.5526], ["N", 0.0, 0.5, 0.539], ["N", 0.1667, 0.8333, 0.539], ["N", 0.0, 0.0, 0.539], ["N", 0.1667, 0.3333, 0.539], ["N", 0.3333, 0.6667, 0.539], ["N", 0.3333, 0.1667, 0.539], ["N", 0.5, 0.5, 0.539], ["N", 0.6667, 0.8333, 0.539], ["N", 0.5, 0.0, 0.539], ["N", 0.6667, 0.3333, 0.539], ["N", 0.8333, 0.6667, 0.539], ["N", 0.8333, 0.1667, 0.539], ["Ga", 0.0, 0.5, 0.4965], ["Ga", 0.1667, 0.8333, 0.4965], ["Ga", 0.0, 0.0, 0.4965], ["Ga", 0.1667, 0.3333, 0.4965], ["Ga", 0.3333, 0.6667, 0.4965], ["Ga", 0.3333, 0.1667, 0.4965], ["Ga", 0.5, 0.5, 0.4965], ["Ga", 0.6667, 0.8333, 0.4965], ["Ga", 0.5, 0.0, 0.4965], ["Ga", 0.6667, 0.3333, 0.4965], ["Ga", 0.8333, 0.6667, 0.4965], ["Ga", 0.8333, 0.1667, 0.4965], ["N", 0.1667, 0.6667, 0.4826], ["N", 0.3333, 1.0, 0.4826], ["N", 0.1667, 0.1667, 0.4826], ["N", 0.3333, 0.5, 0.4826], ["N", 0.5, 0.8333, 0.4826], ["N", 0.5, 0.3333, 0.4826], ["N", 0.6667, 0.6667, 0.4826], ["N", 0.8333, 1.0, 0.4826], ["N", 0.6667, 0.1667, 0.4826], ["N", 0.8333, 0.5, 0.4826], ["N", 0.0, 0.8333, 0.4826], ["N", 1.0, 0.3333, 0.4826], ["Ga", 0.1667, 0.6667, 0.4401], ["Ga", 0.3333, 1.0, 0.4401], ["Ga", 0.1667, 0.1667, 0.4401], ["Ga", 0.3333, 0.5, 0.4401], ["Ga", 0.5, 0.8333, 0.4401], ["Ga", 0.5, 0.3333, 0.4401], ["Ga", 0.6667, 0.6667, 0.4401], ["Ga", 0.8333, 1.0, 0.4401], ["Ga", 0.6667, 0.1667, 0.4401], ["Ga", 0.8333, 0.5, 0.4401], ["Ga", 0.0, 0.8333, 0.4401], ["Ga", 1.0, 0.3333, 0.4401], ["N", 0.0, 0.5, 0.4262], ["N", 0.1667, 0.8333, 0.4262], ["N", 0.0, 0.0, 0.4262], ["N", 0.1667, 0.3333, 0.4262], ["N", 0.3333, 0.6667, 0.4262], ["N", 0.3333, 0.1667, 0.4262], ["N", 0.5, 0.5, 0.4262], ["N", 0.6667, 0.8333, 0.4262], ["N", 0.5, 0.0, 0.4262], ["N", 0.6667, 0.3333, 0.4262], ["N", 0.8333, 0.6667, 0.4262], ["N", 0.8333, 0.1667, 0.4262], ["Ga", 0.0, 0.5, 0.3837], ["Ga", 0.1667, 0.8333, 0.3837], ["Ga", 0.0, 0.0, 0.3837], ["Ga", 0.1667, 0.3333, 0.3837], ["Ga", 0.3333, 0.6667, 0.3837], ["Ga", 0.3333, 0.1667, 0.3837], ["Ga", 0.5, 0.5, 0.3837], ["Ga", 0.6667, 0.8333, 0.3837], ["Ga", 0.5, 0.0, 0.3837], ["Ga", 0.6667, 0.3333, 0.3837], ["Ga", 0.8333, 0.6667, 0.3837], ["Ga", 0.8333, 0.1667, 0.3837], ["N", 0.1667, 0.6667, 0.3698], ["N", 0.3333, 1.0, 0.3698], ["N", 0.1667, 0.1667, 0.3698], ["N", 0.3333, 0.5, 0.3698], ["N", 0.5, 0.8333, 0.3698], ["N", 0.5, 0.3333, 0.3698], ["N", 0.6667, 0.6667, 0.3698], ["N", 0.8333, 1.0, 0.3698], ["N", 0.6667, 0.1667, 0.3698], ["N", 0.8333, 0.5, 0.3698], ["N", 0.0, 0.8333, 0.3698], ["N", 1.0, 0.3333, 0.3698], ["H", 0.3333, 1.0, 0.3476], ["H", 0.1667, 0.1667, 0.3476], ["H", 0.3333, 0.5, 0.3476], ["H", 0.5, 0.8333, 0.3476], ["H", 0.6667, 0.6667, 0.3476], ["H", 0.6667, 0.1667, 0.3476], ["H", 0.8333, 0.5, 0.3476], ["H", 0.0, 0.8333, 0.3476], ["H", 1.0, 0.3333, 0.3476], ["Ga", 0.997, 0.4963, 0.9989], ["Ga", 0.1654, 0.8315, 0.0006], ["Ga", 0.9971, 0.0006, 0.0], ["Ga", 0.1627, 0.332, 0.9999], ["Ga", 0.3254, 0.6657, 0.9994], ["Ga", 0.3314, 0.1668, 0.0002], ["Ga", 0.4964, 0.5001, 0.9988], ["Ga", 0.6618, 0.829, 0.9985], ["Ga", 0.4968, 0.0002, 0.0007], ["Ga", 0.6653, 0.3357, 0.9976], ["Ga", 0.8315, 0.6649, 0.0075], ["Ga", 0.8292, 0.1623, 0.9994], ["N", 0.1609, 0.6641, 0.0148], ["N", 0.3299, 0.0003, 0.0145], ["N", 0.1644, 0.1661, 0.014], ["N", 0.3309, 0.4998, 0.0133], ["N", 0.4968, 0.8309, 0.013], ["N", 0.4981, 0.335, 0.0133], ["N", 0.6629, 0.664, 0.014], ["N", 0.8276, 0.9952, 0.0136], ["N", 0.6661, 0.1688, 0.0135], ["N", 0.8312, 0.4983, 0.0147], ["N", 0.9983, 0.8342, 0.014], ["N", 0.9957, 0.3285, 0.0139], ["Ga", 0.166, 0.6659, 0.0563], ["Ga", 0.3333, 0.0005, 0.0564], ["Ga", 0.1669, 0.1673, 0.0561], ["Ga", 0.3328, 0.4999, 0.0558], ["Ga", 0.4994, 0.8329, 0.0557], ["Ga", 0.5002, 0.3337, 0.0556], ["Ga", 0.6642, 0.6663, 0.0569], ["Ga", 0.8323, 0.9998, 0.0559], ["Ga", 0.6671, 0.1674, 0.0557], ["Ga", 0.8332, 0.4975, 0.0569], ["Ga", 0.0018, 0.8353, 0.057], ["Ga", 0.9994, 0.3324, 0.056], ["N", 0.0, 0.5, 0.0703], ["N", 0.1667, 0.8333, 0.0703], ["N", 0.0, 0.0, 0.0703], ["N", 0.1667, 0.3333, 0.0703], ["N", 0.3333, 0.6667, 0.0703], ["N", 0.3333, 0.1667, 0.0703], ["N", 0.5, 0.5, 0.0703], ["N", 0.6667, 0.8333, 0.0703], ["N", 0.5, 0.0, 0.0703], ["N", 0.6667, 0.3333, 0.0703], ["N", 0.8333, 0.6667, 0.0703], ["N", 0.8333, 0.1667, 0.0703], ["Ga", 0.0, 0.5, 0.1128], ["Ga", 0.1667, 0.8333, 0.1128], ["Ga", 0.0, 0.0, 0.1128], ["Ga", 0.1667, 0.3333, 0.1128], ["Ga", 0.3333, 0.6667, 0.1128], ["Ga", 0.3333, 0.1667, 0.1128], ["Ga", 0.5, 0.5, 0.1128], ["Ga", 0.6667, 0.8333, 0.1128], ["Ga", 0.5, 0.0, 0.1128], ["Ga", 0.6667, 0.3333, 0.1128], ["Ga", 0.8333, 0.6667, 0.1128], ["Ga", 0.8333, 0.1667, 0.1128], ["N", 0.1667, 0.6667, 0.1267], ["N", 0.3333, 1.0, 0.1267], ["N", 0.1667, 0.1667, 0.1267], ["N", 0.3333, 0.5, 0.1267], ["N", 0.5, 0.8333, 0.1267], ["N", 0.5, 0.3333, 0.1267], ["N", 0.6667, 0.6667, 0.1267], ["N", 0.8333, 1.0, 0.1267], ["N", 0.6667, 0.1667, 0.1267], ["N", 0.8333, 0.5, 0.1267], ["N", 0.0, 0.8333, 0.1267], ["N", 1.0, 0.3333, 0.1267], ["Ga", 0.1667, 0.6667, 0.1692], ["Ga", 0.3333, 1.0, 0.1692], ["Ga", 0.1667, 0.1667, 0.1692], ["Ga", 0.3333, 0.5, 0.1692], ["Ga", 0.5, 0.8333, 0.1692], ["Ga", 0.5, 0.3333, 0.1692], ["Ga", 0.6667, 0.6667, 0.1692], ["Ga", 0.8333, 1.0, 0.1692], ["Ga", 0.6667, 0.1667, 0.1692], ["Ga", 0.8333, 0.5, 0.1692], ["Ga", 0.0, 0.8333, 0.1692], ["Ga", 1.0, 0.3333, 0.1692], ["N", 0.0, 0.5, 0.1831], ["N", 0.1667, 0.8333, 0.1831], ["N", 0.0, 0.0, 0.1831], ["N", 0.1667, 0.3333, 0.1831], ["N", 0.3333, 0.6667, 0.1831], ["N", 0.3333, 0.1667, 0.1831], ["N", 0.5, 0.5, 0.1831], ["N", 0.6667, 0.8333, 0.1831], ["N", 0.5, 0.0, 0.1831], ["N", 0.6667, 0.3333, 0.1831], ["N", 0.8333, 0.6667, 0.1831], ["N", 0.8333, 0.1667, 0.1831], ["Ga", 0.0, 0.5, 0.2256], ["Ga", 0.1667, 0.8333, 0.2256], ["Ga", 0.0, 0.0, 0.2256], ["Ga", 0.1667, 0.3333, 0.2256], ["Ga", 0.3333, 0.6667, 0.2256], ["Ga", 0.3333, 0.1667, 0.2256], ["Ga", 0.5, 0.5, 0.2256], ["Ga", 0.6667, 0.8333, 0.2256], ["Ga", 0.5, 0.0, 0.2256], ["Ga", 0.6667, 0.3333, 0.2256], ["Ga", 0.8333, 0.6667, 0.2256], ["Ga", 0.8333, 0.1667, 0.2256], ["N", 0.1667, 0.6667, 0.2395], ["N", 0.3333, 1.0, 0.2395], ["N", 0.1667, 0.1667, 0.2395], ["N", 0.3333, 0.5, 0.2395], ["N", 0.5, 0.8333, 0.2395], ["N", 0.5, 0.3333, 0.2395], ["N", 0.6667, 0.6667, 0.2395], ["N", 0.8333, 1.0, 0.2395], ["N", 0.6667, 0.1667, 0.2395], ["N", 0.8333, 0.5, 0.2395], ["N", 0.0, 0.8333, 0.2395], ["N", 1.0, 0.3333, 0.2395], ["H", 0.3333, 1.0, 0.2616], ["H", 0.1667, 0.1667, 0.2616], ["H", 0.3333, 0.5, 0.2616], ["H", 0.5, 0.8333, 0.2616], ["H", 0.6667, 0.6667, 0.2616], ["H", 0.6667, 0.1667, 0.2616], ["H", 0.8333, 0.5, 0.2616], ["H", 0.0, 0.8333, 0.2616], ["H", 1.0, 0.3333, 0.2616], ["Al", 0.8641, 0.7034, 0.894], ["O", 0.4743, 0.9962, 0.7237], ["Sc", 0.3152, 0.5118, 0.9358], ["O", 0.6093, 0.0082, 0.9049], ["Al", 0.5195, 0.4968, 0.7815], ["O", 0.5248, 0.9358, 0.8523], ["O", 0.6739, 0.8065, 0.9592], ["N", 0.8514, 0.8706, 0.6983], ["O", 0.7583, 0.3688, 0.8053], ["O", 0.4502, 0.5918, 0.7589], ["O", 0.9885, 0.4746, 0.6508], ["Al", 0.2879, 0.3975, 0.8728], ["O", 0.7336, 0.091, 0.7071], ["Al", 0.1839, 0.1325, 0.7626], ["O", 0.022, 0.8033, 0.8724], ["O", 0.1681, 0.8659, 0.6458], ["O", 0.7018, 0.5575, 0.6981], ["Sc", 0.2692, 0.6301, 0.8172], ["Sc", 0.1622, 0.1606, 0.9349], ["O", 0.3437, 0.032, 0.8593], ["O", 0.2964, 0.5594, 0.8585], ["Sc", 0.4157, 0.3366, 0.7273], ["N", 0.588, 0.4196, 0.754], ["O", 0.1416, 0.0931, 0.8583], ["Sc", 0.1334, 0.6627, 0.9367], ["O", 0.637, 0.3385, 0.8627], ["Al", 0.3858, 0.9185, 0.8263], ["O", 0.4913, 0.0161, 0.9617], ["O", 0.2902, 0.6463, 0.9604], ["O", 0.2175, 0.2916, 0.7464], ["O", 0.0009, 0.0043, 0.6513], ["O", 0.9371, 0.5201, 0.8528], ["O", 0.4221, 0.3838, 0.857], ["N", 0.4951, 0.4825, 0.6508], ["O", 0.1406, 0.4982, 0.911], ["O", 0.6173, 0.6434, 0.8044], ["O", 0.1699, 0.0494, 0.7961], ["O", 0.0262, 0.2689, 0.6964], ["O", 0.4266, 0.8114, 0.7995], ["Al", 0.5141, 0.3319, 0.662], ["O", 0.8755, 0.1847, 0.6476], ["N", 0.7151, 0.9368, 0.7509], ["O", 0.007, 0.6747, 0.7009], ["Sc", 0.3245, 0.9864, 0.9364], ["Sc", 0.653, 0.1529, 0.9369], ["O", 0.8068, 0.3956, 0.7094], ["O", 0.2968, 0.3472, 0.91], ["O", 0.9893, 0.1359, 0.9113], ["O", 0.3338, 0.1344, 0.7463], ["Sc", 0.3163, 0.1656, 0.8268], ["O", 0.6916, 0.2047, 0.7569], ["O", 0.3815, 0.1646, 0.6462], ["Al", 0.1773, 0.973, 0.8764], ["O", 0.6559, 0.8513, 0.6501], ["O", 0.428, 0.3296, 0.7993], ["O", 0.7906, 0.7845, 0.9149], ["O", 0.185, 0.8239, 0.7478], ["Al", 0.3224, 0.9961, 0.6622], ["O", 0.1708, 0.832, 0.9612], ["Sc", 0.586, 0.7971, 0.7845], ["Sc", 0.8781, 0.0483, 0.678], ["O", 0.6769, 0.3597, 0.6491], ["Sc", 0.8475, 0.5155, 0.6751], ["Al", 0.487, 0.8122, 0.6648], ["Al", 0.5926, 0.4671, 0.8713], ["Al", 0.7955, 0.1298, 0.7466], ["O", 0.963, 0.5691, 0.758], ["O", 0.7173, 0.9131, 0.8153], ["O", 0.8235, 0.3163, 0.9141], ["Al", 0.0948, 0.6526, 0.7315], ["Sc", 0.4991, 0.3362, 0.9352], ["O", 0.494, 0.2638, 0.6971], ["Sc", 0.0356, 0.8399, 0.7764], ["Sc", 0.0916, 0.482, 0.8682], ["O", 0.1585, 0.3289, 0.9594], ["N", 0.6679, 0.3527, 0.9572], ["O", 0.3449, 0.4629, 0.7018], ["Sc", 0.0233, 0.8535, 0.6781], ["O", 0.2951, 0.8223, 0.9101], ["O", 0.1876, 0.019, 0.9126], ["O", 0.9977, 0.0111, 0.9604], ["Al", 0.5885, 0.9253, 0.7215], ["Al", 0.1081, 0.3477, 0.7299], ["O", 0.9178, 0.6141, 0.9176], ["O", 0.4808, 0.6704, 0.9125], ["Sc", 0.9301, 0.4055, 0.782], ["Al", 0.0162, 0.338, 0.6627], ["Al", 0.0096, 0.1238, 0.8724], ["O", 0.4949, 0.1701, 0.9134], ["O", 0.1792, 0.3724, 0.6474], ["Al", 0.0285, 0.7043, 0.8413], ["O", 0.4552, 0.9507, 0.6517], ["N", 0.2091, 0.7595, 0.8335], ["Al", 0.6191, 0.662, 0.9308], ["O", 0.1864, 0.5479, 0.7295], ["N", 0.9825, 0.4806, 0.9592], ["Sc", 0.4553, 0.8182, 0.893], ["O", 0.7525, 0.1895, 0.8492], ["O", 0.3294, 0.1747, 0.9597], ["N", 0.4962, 0.7604, 0.7021], ["O", 0.8193, 0.1398, 0.9585], ["Al", 0.3777, 0.6067, 0.725], ["O", 0.0853, 0.4693, 0.8082], ["O", 0.8435, 0.9896, 0.8624], ["O", 0.7412, 0.6359, 0.8629], ["Sc", 0.834, 0.9674, 0.9357], ["Al", 0.7155, 0.0149, 0.8448], ["Sc", 0.7814, 0.5509, 0.7369], ["Al", 0.8324, 0.4548, 0.9367], ["Sc", 0.6377, 0.2169, 0.7145], ["O", 0.6091, 0.5068, 0.9094], ["Al", 0.7816, 0.3614, 0.8428], ["O", 0.1001, 0.3058, 0.8646], ["O", 0.943, 0.7561, 0.815], ["Sc", 0.9855, 0.3193, 0.9349], ["Sc", 0.6911, 0.6994, 0.6764], ["Sc", 0.5695, 0.2562, 0.7842], ["Sc", 0.7804, 0.7744, 0.8302], ["Al", 0.3442, 0.4904, 0.6638], ["O", 0.4955, 0.5159, 0.9579], ["O", 0.2359, 0.9724, 0.6952], ["O", 0.0239, 0.9947, 0.75], ["O", 0.8404, 0.74, 0.7562], ["Al", 0.3094, 0.979, 0.7296], ["O", 0.4463, 0.0879, 0.8093], ["O", 0.9613, 0.2722, 0.754], ["O", 0.3595, 0.6523, 0.6488], ["Al", 0.8483, 0.8848, 0.7381], ["O", 0.8509, 0.69, 0.6508], ["Sc", 0.5519, 0.1279, 0.8746]]}, "definitions": "The barrier for holes is the channel's valence edge less the insulator's, and that for electrons is the insulator's conduction edge less the channel's. By our own rule, the glass's valence edge passes over one filled level for every 20 anions, which in oxides usually puts it 0.2 to 0.7 eV under the highest, and with nitrogen can put it further. Its conduction edge passes over up to as many empty levels that are spread over fewer than ten atoms.", "run_times": ["r²SCAN and HSE06 on the channel's crystal (4 atoms): 11 s on 16 vCPUs (Intel Xeon).", "melt, quench and vibrations of the glass with PET-MAD, 6 runs (117 atoms): 1,244 to 2,709 s each on 4 vCPUs (AMD EPYC, Intel Xeon).", "r²SCAN relaxation of the glass in the DFT code, 6 runs (117 atoms): 104 to 461 s each on 16 vCPUs (AMD EPYC, Intel Xeon).", "levels of the glass in the DFT code, once with HSE06 and twice with dielectric-dependent PBE0, 6 runs (117 atoms): 221 to 596 s each on 16 vCPUs (AMD EPYC, Intel Xeon).", "melt and quench of the insulator on the channel with PET-MAD, 10 runs (298 atoms): 1,345 to 2,176 s each on 16 vCPUs (AMD EPYC).", "r²SCAN relaxation of the stack in the DFT code, 10 runs (388 atoms): 337 to 770 s each on 16 vCPUs (Intel Xeon)."]}